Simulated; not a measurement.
{"formula": "Na3Ca2NbSe6", "space_group": "C2/m", "property": "spin–orbit splittings at the band edges", "method": {"name": "r²SCAN with spin–orbit coupling", "program": "dft", "known_error": "In our tests on 11 semiconductors with no atom heavier than tellurium, r²SCAN's split-off energies were typically 5% under the measured ones (in Carrier and Wei, arXiv:cond-mat/0403409), while its gaps are usually too narrow, and its spin splittings have had only one test against measurement (Sakano et al., arXiv:1205.3005)."}, "notes": ["The bands, and so the gap, were made self-consistent with spin–orbit coupling, with no atom moved.", "The crystal has an inversion, which with time reversal keeps every level twofold, so no band's spins are split.", "Coordinates of k are in the reciprocal axes of the conventional cell."], "caution": "The crystal's structure or ground state is in some doubt; see the notes after the results.", "values": {"r²SCAN_gap_without_the_coupling_eV": 0.87, "r²SCAN_gap_with_the_coupling_eV": 0.74, "valence_top_at": "Γ", "conduction_bottom_at": "zone-boundary point k = (0.5, 0.5, −0.5)", "valence_split_off_energy_eV": 0.42, "valence_spin_splitting_meV": 0, "valence_spin_splitting_coefficient_α_eV_Å": 0, "conduction_spin_splitting_meV": 0, "conduction_spin_splitting_coefficient_α_eV_Å": 0}, "structure": {"cell": {"a": 7.036, "b": 12.19, "c": 7.169, "beta": 109.31}, "sites": [["Na", "2a", 0, 0, 0], ["Na", "4g", 0, 0.328, 0], ["Ca", "4h", 0, 0.1664, 0.5], ["Nb", "2d", 0, 0.5, 0.5], ["Se", "4i", 0.2748, 0, 0.7258], ["Se", "8j", 0.2281, 0.348, 0.7283]], "relaxed_in": "r²SCAN+rVV10", "starting_structure": "a calculated one from the Alexandria database"}, "ground_state": {"method": "r²SCAN+rVV10", "program": "dft", "energy_above_hull_meV_per_atom": 29, "magnetic_order": "none"}, "notes_on_the_results": {"notes": ["Without the coupling, the valence edge at Γ has three levels within 150 meV. With it, the second pair of levels there lies 86 meV lower than the first, and the third 477 meV lower. That fits one threefold level which the crystal field has split, with a split-off energy of 416 meV, though the levels' orbitals weren't examined.", "Without the coupling, the conduction edge isn't a threefold level that lies clear of the other bands, so it gets no split-off energy.", "The remaining notes are on the crystal's structure and ground state.", "At its size, the gap in r²SCAN+rVV10 is typically 20 to 40% too narrow, by our tests, and can be under half the real one."]}, "run_times": {"this_property": ["r²SCAN single point, 2 runs (12 atoms): 10 s (36 k-points) and 23 s (135 k-points) on 4 vCPUs (Intel Xeon).", "r²SCAN single point with band energies (12 atoms, 100 k-points, bands at 151 k-points): 16 s on 16 vCPUs (Intel Xeon).", "r²SCAN single point with band energies (12 atoms, 100 k-points, bands at 13 k-points): 22 s on 4 vCPUs (Intel Xeon).", "r²SCAN+SOC single point with band energies (12 atoms, 60 k-points, with a search for the band edges over many further k-points): 26 s on 16 vCPUs (Intel Xeon).", "Together these used 15 vCPU-minutes."]}}